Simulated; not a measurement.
{"material": "amorphous La₀.₈Zr₀.₂O₁.₆ on monolayer MoTe₂", "family": "amorphous insulators on monolayer channels", "design": {"channel": "MoTe2", "host": "La", "guest": "Zr", "share": 0.2, "nitrogen": 0}, "what": "one periodic stack of amorphous La₀.₈Zr₀.₂O₁.₆ and monolayer MoTe₂, with two interfaces", "formula": "La40Mo12Zr10H8O84Te24", "method": "A stack is periodic, with one perfect trigonal prismatic sheet of 12 formula units between the two faces of a film of the insulator. The film was melted and quenched alone by the learned potential PET-MAD, with every mass set to 25 u, and four hydrogens on each face, which extra anions balance (two H₂O in an oxide). Restraints kept it within 21 Å, the anions apart, and each hydrogen on an anion near its face. That potential, with D3's dispersion, laid the sheet on the film and set the stack's height. Then r²SCAN+rVV10 relaxed its atoms for up to about eight steps at Γ, and r²SCAN at one other k-point lined up the sheet and the film's middle by the potentials at their atoms. The insulator's edges are medians over 6 cells of the glass alone, which PET-MAD quenched and r²SCAN relaxed. They are from PBE0 with 1/ε∞ of exact exchange, in one snapshot of PET-MAD's zero-point and 300 K vibrations. The sheet is cut from the 2H crystal, as r²SCAN+rVV10 relaxes that. Its edges are the free sheet's in HSE06, each moved as spin–orbit coupling moves r²SCAN's. The code is our DFT code, but for the crystal, the spin–orbit shifts and the glass's ε∞, which are VASP's.", "check_against_measurements": {"summary": "This method failed its check, against 20 barriers for holes by photoemission on MoS₂ and WS₂ of one or more layers. A change of insulator was 1.31 eV off (root mean square), where 0.5 was allowed and predicting no change gives 1.28. The values were 1.0 eV off, and the worst, one each of TiO₂ and ZnO, 2.5 eV. Three changes of channel on silica were 0.95 eV off, against 0.57. Six conduction edges by internal photoemission were from 0.4 eV too low to 1.4 eV too high. These figures are from before hydrogen was tethered to the anions in the melt. The channel's gap, which the barrier for electrons subtracts, is unchecked, as are the density, the permittivity and the bonds.", "properties": {}}, "caveats": ["The barriers rest on the dipoles of the film's faces, which the potential and the assumed amount of hydrogen set, and the standard errors leave that out. The potential feels no long-range field, and nothing keeps a film unpolarised. So a stack's barriers are for the film's middle, between faces whose own can differ by 2 eV. An insulator that is grown on a sheet may meet it quite differently, and its screening of the sheet's gap isn't included.", "A stack has a gap if r²SCAN gives it over 0.3 eV at its one k-point. The others are averaged in, and the mean is unsound if they are the majority.", "By our own rule, a cell is partly crystallised if its cations' strongest Bragg peak is over half a perfect crystal's. Glassy ones have 0.15 to 0.4 of it, and some lie between.", "The hybrid's gaps of these glasses can miss those of real films by about 2 eV either way. Silica's is 9.9 eV against a measured 8.9 (Afanas'ev and Stesmans, 2000).", "The quick quench leaves defects in some films, such as molecules of water, or silicon with under four anions."], "this_stack": {"electron_barrier_ev": 2.828, "hole_barrier_ev": 1.274, "r2scan_gap_at_one_k_point_ev": 1.382}, "mean_of_all_stacks": {"electron_barrier_ev": 3.114, "hole_barrier_ev": 0.988, "percent_with_a_gap": 100.0}, "partly_crystallised": false, "strongest_bragg_peak_of_the_cations": 0.343, "closest_pair_across_without_hydrogen": {"atoms": "Te–O", "angstrom": 2.96}, "hydrogens_on_no_anion": 0, "oxygens_with_two_or_more_hydrogens": 0, "quench_ps": 14.7, "structure_from_learned_potential": {"lattice_angstrom": [[12.271, 0.0, 0.0], [-6.135, 10.627, 0.0], [0.0, 0.0, 26.407]], "sites_fractional": [["Mo", 0.1717, 0.6728, 0.0497], ["Te", 0.8393, 0.3408, 0.9821], ["Te", 0.8405, 0.3412, 0.1183], ["Mo", 0.3423, 0.0118, 0.049], ["Te", 0.0055, 0.6721, 0.9814], ["Te", 0.0068, 0.6745, 0.1175], ["Mo", 0.1737, 0.1753, 0.0491], ["Te", 0.84, 0.8399, 0.9811], ["Te", 0.8398, 0.84, 0.1155], ["Mo", 0.3393, 0.5076, 0.0487], ["Te", 0.0063, 0.1741, 0.9813], ["Te", 0.0066, 0.1742, 0.1166], ["Mo", 0.5072, 0.8408, 0.0477], ["Te", 0.1721, 0.5083, 0.9814], ["Te", 0.1735, 0.507, 0.1175], ["Mo", 0.5092, 0.3406, 0.0502], ["Te", 0.1739, 0.0081, 0.9816], ["Te", 0.1742, 0.0093, 0.1161], ["Mo", 0.672, 0.6728, 0.0487], ["Te", 0.3436, 0.3406, 0.9824], ["Te", 0.3405, 0.3418, 0.1169], ["Mo", 0.8396, 0.0071, 0.0488], ["Te", 0.5059, 0.673, 0.9801], ["Te", 0.5054, 0.674, 0.1163], ["Mo", 0.6734, 0.1744, 0.05], ["Te", 0.3371, 0.8412, 0.9815], ["Te", 0.3405, 0.8426, 0.1144], ["Mo", 0.8399, 0.5074, 0.0503], ["Te", 0.5093, 0.1751, 0.9815], ["Te", 0.5072, 0.1742, 0.1184], ["Mo", 0.0074, 0.8402, 0.0489], ["Te", 0.6745, 0.5067, 0.9817], ["Te", 0.6734, 0.5086, 0.1182], ["Mo", 0.0068, 0.3416, 0.0495], ["Te", 0.6744, 0.0094, 0.9808], ["Te", 0.6728, 0.0058, 0.1167], ["O", 0.5785, 0.202, 0.3732], ["O", 0.3452, 0.9366, 0.3935], ["O", 0.8218, 0.3166, 0.7559], ["O", 0.6532, 0.4574, 0.7836], ["La", 0.5221, 0.9668, 0.6438], ["O", 0.4309, 0.9119, 0.763], ["O", 0.1586, 0.0127, 0.8523], ["La", 0.8556, 0.6196, 0.7424], ["O", 0.4473, 0.5248, 0.4928], ["O", 0.214, 0.3619, 0.8782], ["La", 0.466, 0.3022, 0.6327], ["O", 0.063, 0.7752, 0.3303], ["O", 0.7741, 0.2518, 0.284], ["La", 0.2861, 0.9714, 0.3171], ["O", 0.2845, 0.0929, 0.6593], ["Zr", 0.1239, 0.1238, 0.6381], ["O", 0.1944, 0.3144, 0.4722], ["O", 0.7239, 0.5184, 0.4439], ["O", 0.5195, 0.8547, 0.568], ["O", 0.6799, 0.4592, 0.6663], ["La", 0.5125, 0.3769, 0.4758], ["O", 0.7568, 0.1156, 0.6811], ["O", 0.2683, 0.3059, 0.6436], ["La", 0.7067, 0.4034, 0.2701], ["O", 0.0158, 0.1722, 0.2566], ["La", 0.4455, 0.8605, 0.2353], ["La", 0.0566, 0.6711, 0.2511], ["O", 0.1326, 0.9147, 0.2436], ["O", 0.4015, 0.3682, 0.3978], ["La", 0.2988, 0.8893, 0.83], ["La", 0.3411, 0.5836, 0.8532], ["La", 0.9458, 0.652, 0.5109], ["La", 0.5945, 0.8785, 0.7859], ["La", 0.3083, 0.4912, 0.4187], ["O", 0.2274, 0.3836, 0.3389], ["La", 0.7992, 0.9924, 0.4002], ["O", 0.4447, 0.6314, 0.3502], ["O", 0.8127, 0.1906, 0.3791], ["La", 0.6373, 0.0134, 0.5124], ["O", 0.3082, 0.6843, 0.4438], ["La", 0.1352, 0.6435, 0.3796], ["La", 0.264, 0.7245, 0.7231], ["O", 0.6971, 0.6842, 0.7359], ["O", 0.1472, 0.4869, 0.5437], ["O", 0.8116, 0.8278, 0.3505], ["Zr", 0.7501, 0.5932, 0.6116], ["O", 0.5269, 0.1981, 0.72], ["O", 0.6398, 0.943, 0.3262], ["O", 0.5819, 0.1759, 0.6124], ["La", 0.6221, 0.6893, 0.2981], ["O", 0.3202, 0.7773, 0.3139], ["La", 0.778, 0.3674, 0.4143], ["O", 0.3614, 0.2485, 0.5537], ["O", 0.3564, 0.1509, 0.4548], ["Zr", 0.6518, 0.1169, 0.3272], ["La", 0.2688, 0.0356, 0.531], ["La", 0.7347, 0.3062, 0.6806], ["O", 0.0883, 0.5217, 0.3007], ["La", 0.0008, 0.3145, 0.4857], ["La", 0.3125, 0.2432, 0.8459], ["La", 0.8606, 0.677, 0.3801], ["La", 0.0193, 0.9908, 0.7772], ["O", 0.0071, 0.6704, 0.4304], ["O", 0.3093, 0.3697, 0.2472], ["O", 0.5224, 0.3124, 0.8713], ["O", 0.0486, 0.182, 0.5766], ["O", 0.0171, 0.1967, 0.6752], ["O", 0.5244, 0.7908, 0.6921], ["La", 0.211, 0.3501, 0.7277], ["O", 0.2502, 0.6967, 0.2181], ["La", 0.3106, 0.7326, 0.5305], ["O", 0.1337, 0.733, 0.5613], ["O", 0.3142, 0.8481, 0.6473], ["La", 0.5984, 0.6999, 0.5371], ["O", 0.5943, 0.0052, 0.4261], ["La", 0.9287, 0.9682, 0.529], ["O", 0.0928, 0.9817, 0.5882], ["O", 0.818, 0.4951, 0.3422], ["La", 0.2698, 0.3874, 0.5558], ["La", 0.9954, 0.3008, 0.3281], ["La", 0.1577, 0.1424, 0.4215], ["O", 0.5479, 0.4606, 0.2976], ["O", 0.0252, 0.2142, 0.7799], ["O", 0.8546, 0.5554, 0.2306], ["O", 0.5295, 0.6689, 0.8132], ["O", 0.2638, 0.1492, 0.3293], ["O", 0.8204, 0.1836, 0.5451], ["O", 0.9469, 0.7872, 0.7857], ["O", 0.6285, 0.6697, 0.6253], ["O", 0.8117, 0.9719, 0.7543], ["O", 0.4605, 0.841, 0.8649], ["O", 0.2625, 0.5493, 0.6841], ["O", 0.618, 0.2348, 0.4797], ["La", 0.4578, 0.8196, 0.3806], ["La", 0.1081, 0.8472, 0.6532], ["O", 0.4126, 0.9676, 0.5025], ["O", 0.3998, 0.1073, 0.8111], ["O", 0.3621, 0.4268, 0.7993], ["O", 0.7109, 0.8783, 0.4849], ["O", 0.8989, 0.3398, 0.6246], ["Zr", 0.4725, 0.0842, 0.4348], ["O", 0.9965, 0.099, 0.3574], ["O", 0.8788, 0.7266, 0.6608], ["La", 0.0673, 0.5389, 0.6169], ["O", 0.0604, 0.4283, 0.4063], ["O", 0.8889, 0.4293, 0.4925], ["Zr", 0.3658, 0.3391, 0.3229], ["O", 0.2435, 0.671, 0.8107], ["O", 0.4884, 0.0439, 0.282], ["O", 0.4524, 0.4842, 0.7017], ["O", 0.8013, 0.8374, 0.2459], ["La", 0.6205, 0.2436, 0.8049], ["O", 0.2086, 0.9063, 0.7456], ["O", 0.0254, 0.9783, 0.6886], ["O", 0.8052, 0.9767, 0.6035], ["O", 0.3936, 0.5992, 0.587], ["O", 0.811, 0.7247, 0.5471], ["La", 0.2853, 0.5568, 0.2711], ["O", 0.7054, 0.096, 0.8043], ["O", 0.0561, 0.6451, 0.6899], ["Zr", 0.3371, 0.0861, 0.7342], ["O", 0.6157, 0.4459, 0.5646], ["La", 0.9842, 0.9762, 0.2907], ["O", 0.2448, 0.175, 0.7579], ["O", 0.0935, 0.9769, 0.4796], ["Zr", 0.8898, 0.166, 0.6177], ["Zr", 0.5516, 0.5404, 0.7688], ["O", 0.9511, 0.1045, 0.4619], ["Zr", 0.4515, 0.6211, 0.6585], ["Zr", 0.8534, 0.1602, 0.755], ["O", 0.8778, 0.5398, 0.5883], ["La", 0.7849, 0.8545, 0.6774], ["La", 0.7378, 0.3295, 0.5537], ["O", 0.49, 0.7084, 0.2454], ["H", 0.1591, 0.9551, 0.2109], ["H", 0.2233, 0.3023, 0.2421], ["H", 0.9896, 0.1748, 0.2224], ["H", 0.7993, 0.8319, 0.2094], ["H", 0.1075, 0.9763, 0.8821], ["H", 0.5094, 0.8789, 0.895], ["H", 0.1393, 0.325, 0.8989], ["H", 0.5745, 0.3909, 0.8885]]}, "structure_after_r2scan": {"lattice_angstrom": [[12.271, 0.0, 0.0], [-6.135, 10.627, 0.0], [0.0, 0.0, 26.407]], "sites_fractional": [["Mo", 0.225, 0.7271, 0.0509], ["Te", 0.893, 0.3963, 0.9836], ["Te", 0.8967, 0.3994, 0.1185], ["Mo", 0.3973, 0.0721, 0.0518], ["Te", 0.0624, 0.7312, 0.9819], ["Te", 0.0613, 0.7299, 0.1187], ["Mo", 0.2261, 0.2319, 0.0508], ["Te", 0.8976, 0.8999, 0.9832], ["Te", 0.8965, 0.8968, 0.1172], ["Mo", 0.3964, 0.5676, 0.0497], ["Te", 0.0584, 0.2281, 0.9823], ["Te", 0.0617, 0.2331, 0.1194], ["Mo", 0.5654, 0.8983, 0.0502], ["Te", 0.2277, 0.5646, 0.982], ["Te", 0.2294, 0.563, 0.1192], ["Mo", 0.5649, 0.3989, 0.05], ["Te", 0.232, 0.069, 0.9829], ["Te", 0.2289, 0.0679, 0.1191], ["Mo", 0.7273, 0.7289, 0.0493], ["Te", 0.3958, 0.3982, 0.9829], ["Te", 0.3969, 0.4007, 0.118], ["Mo", 0.8939, 0.0657, 0.0518], ["Te", 0.5628, 0.7321, 0.9811], ["Te", 0.5636, 0.7309, 0.1185], ["Mo", 0.7265, 0.2282, 0.0519], ["Te", 0.3937, 0.9013, 0.985], ["Te", 0.3944, 0.8985, 0.1159], ["Mo", 0.8937, 0.5666, 0.0504], ["Te", 0.5644, 0.2312, 0.9827], ["Te", 0.5644, 0.2356, 0.1204], ["Mo", 0.0666, 0.899, 0.0504], ["Te", 0.7285, 0.5641, 0.981], ["Te", 0.7281, 0.5655, 0.1193], ["Mo", 0.0637, 0.3971, 0.0498], ["Te", 0.7295, 0.0653, 0.9824], ["Te", 0.727, 0.0628, 0.1206], ["O", 0.568, 0.1902, 0.3725], ["O", 0.334, 0.9283, 0.3921], ["O", 0.812, 0.3042, 0.757], ["O", 0.6447, 0.4476, 0.786], ["La", 0.5122, 0.9537, 0.6444], ["O", 0.4211, 0.9037, 0.7639], ["O", 0.1477, 0.0009, 0.8562], ["La", 0.8436, 0.6055, 0.742], ["O", 0.4359, 0.5141, 0.4924], ["O", 0.2068, 0.3486, 0.8875], ["La", 0.4544, 0.2873, 0.633], ["O", 0.0269, 0.7849, 0.3261], ["O", 0.7409, 0.2293, 0.2775], ["La", 0.2604, 0.9571, 0.318], ["O", 0.2726, 0.079, 0.6612], ["Zr", 0.113, 0.1107, 0.6387], ["O", 0.1809, 0.3031, 0.4721], ["O", 0.7094, 0.4987, 0.4416], ["O", 0.5047, 0.8403, 0.5674], ["O", 0.6707, 0.4473, 0.667], ["La", 0.501, 0.3635, 0.4754], ["O", 0.7463, 0.1018, 0.6827], ["O", 0.2571, 0.2928, 0.6439], ["La", 0.7004, 0.3968, 0.2706], ["O", 0.993, 0.1414, 0.2544], ["La", 0.4244, 0.8468, 0.2395], ["La", 0.0414, 0.6617, 0.2526], ["O", 0.1225, 0.9048, 0.2387], ["O", 0.3952, 0.3611, 0.3966], ["La", 0.2893, 0.8772, 0.8309], ["La", 0.3327, 0.5716, 0.8535], ["La", 0.9334, 0.6404, 0.5103], ["La", 0.5848, 0.8657, 0.7858], ["La", 0.2993, 0.4786, 0.4192], ["O", 0.2051, 0.3595, 0.3422], ["La", 0.7792, 0.9745, 0.4], ["O", 0.4142, 0.6116, 0.3456], ["O", 0.7898, 0.164, 0.3709], ["La", 0.6235, 0.9999, 0.512], ["O", 0.2788, 0.6617, 0.4409], ["La", 0.1005, 0.6086, 0.3795], ["La", 0.2525, 0.7111, 0.724], ["O", 0.6837, 0.6724, 0.7362], ["O", 0.1382, 0.4791, 0.5441], ["O", 0.777, 0.8073, 0.3495], ["Zr", 0.7387, 0.5815, 0.6121], ["O", 0.5164, 0.1836, 0.7215], ["O", 0.5965, 0.9158, 0.3168], ["O", 0.5712, 0.1626, 0.6132], ["La", 0.5978, 0.6751, 0.2947], ["O", 0.2831, 0.7561, 0.3132], ["La", 0.7703, 0.3505, 0.4133], ["O", 0.3473, 0.233, 0.5544], ["O", 0.3458, 0.1397, 0.454], ["Zr", 0.6268, 0.0984, 0.3238], ["La", 0.2527, 0.0198, 0.5292], ["La", 0.7234, 0.292, 0.6813], ["O", 0.0668, 0.4976, 0.2984], ["La", 0.988, 0.3021, 0.4886], ["La", 0.3059, 0.2311, 0.8459], ["La", 0.8348, 0.6609, 0.3802], ["La", 0.0116, 0.9753, 0.7786], ["O", 0.9921, 0.6676, 0.4283], ["O", 0.2837, 0.3502, 0.2473], ["O", 0.5183, 0.3095, 0.8725], ["O", 0.0363, 0.1716, 0.5776], ["O", 0.0052, 0.1814, 0.6771], ["O", 0.5116, 0.7777, 0.6942], ["La", 0.2028, 0.338, 0.7278], ["O", 0.2257, 0.6861, 0.2153], ["La", 0.2954, 0.7184, 0.5291], ["O", 0.1245, 0.7261, 0.5606], ["O", 0.3034, 0.8383, 0.65], ["La", 0.5864, 0.6879, 0.5389], ["O", 0.578, 0.9865, 0.424], ["La", 0.9147, 0.957, 0.5291], ["O", 0.0801, 0.9698, 0.5883], ["O", 0.8259, 0.4904, 0.3409], ["La", 0.2595, 0.3747, 0.5563], ["La", 0.9773, 0.2736, 0.3255], ["La", 0.1399, 0.1301, 0.4204], ["O", 0.5345, 0.448, 0.2962], ["O", 0.0187, 0.2109, 0.7834], ["O", 0.8482, 0.536, 0.2229], ["O", 0.5214, 0.6565, 0.8147], ["O", 0.2512, 0.1398, 0.3313], ["O", 0.8064, 0.17, 0.5462], ["O", 0.9327, 0.7723, 0.7868], ["O", 0.6199, 0.6596, 0.627], ["O", 0.8056, 0.9617, 0.7569], ["O", 0.4491, 0.8253, 0.8665], ["O", 0.2532, 0.5367, 0.686], ["O", 0.6091, 0.2181, 0.4791], ["La", 0.4297, 0.803, 0.3792], ["La", 0.0977, 0.8351, 0.6524], ["O", 0.3981, 0.953, 0.5007], ["O", 0.3898, 0.0948, 0.8133], ["O", 0.3511, 0.4148, 0.8004], ["O", 0.6971, 0.8642, 0.4848], ["O", 0.8891, 0.3267, 0.6252], ["Zr", 0.4608, 0.0729, 0.4341], ["O", 0.9768, 0.0725, 0.3567], ["O", 0.8674, 0.7141, 0.6614], ["La", 0.0548, 0.5266, 0.6172], ["O", 0.0162, 0.3997, 0.4048], ["O", 0.8782, 0.42, 0.4928], ["Zr", 0.3507, 0.3266, 0.323], ["O", 0.2367, 0.658, 0.8118], ["O", 0.4596, 0.0303, 0.2806], ["O", 0.4422, 0.4695, 0.7025], ["O", 0.7883, 0.7818, 0.2432], ["La", 0.6124, 0.2281, 0.8057], ["O", 0.1961, 0.8928, 0.7486], ["O", 0.0157, 0.9658, 0.6894], ["O", 0.7917, 0.964, 0.6038], ["O", 0.3846, 0.5833, 0.5889], ["O", 0.7993, 0.7116, 0.547], ["La", 0.2629, 0.5381, 0.2707], ["O", 0.6972, 0.0843, 0.8058], ["O", 0.0453, 0.6322, 0.6905], ["Zr", 0.3276, 0.0709, 0.7354], ["O", 0.6036, 0.4343, 0.5651], ["La", 0.9616, 0.9412, 0.291], ["O", 0.2373, 0.1623, 0.7597], ["O", 0.0778, 0.9652, 0.4788], ["Zr", 0.8783, 0.1527, 0.619], ["Zr", 0.542, 0.5285, 0.7695], ["O", 0.9328, 0.0933, 0.4609], ["Zr", 0.4422, 0.6079, 0.6603], ["Zr", 0.8462, 0.1497, 0.7565], ["O", 0.8672, 0.5293, 0.5888], ["La", 0.7768, 0.8447, 0.6784], ["La", 0.7262, 0.3179, 0.554], ["O", 0.4633, 0.686, 0.2399], ["H", 0.1594, 0.9524, 0.2082], ["H", 0.1987, 0.2789, 0.2438], ["H", 0.9682, 0.1482, 0.2205], ["H", 0.8004, 0.7605, 0.2093], ["H", 0.0921, 0.9615, 0.8845], ["H", 0.5043, 0.8693, 0.8944], ["H", 0.1219, 0.3094, 0.8737], ["H", 0.5763, 0.3987, 0.8695]]}, "definitions": "The barrier for holes is the channel's valence edge less the insulator's, and that for electrons is the insulator's conduction edge less the channel's. By our own rule, the glass's valence edge passes over one filled level for every 20 anions, which in oxides usually puts it 0.2 to 0.7 eV under the highest, and with nitrogen can put it further. Its conduction edge passes over up to as many empty levels that are spread over fewer than ten atoms.", "run_times": ["r²SCAN and HSE06 on the channel in our DFT code, 2 runs (3 to 12 atoms): 17 to 235 s each on 16 vCPUs (AMD EPYC, Intel Xeon).", "melt, quench and vibrations of the glass with PET-MAD, 6 runs (91 atoms): 1,679 to 1,784 s each on 4 vCPUs (AMD EPYC).", "r²SCAN relaxation of the glass in our DFT code, 6 runs (91 atoms): 136 to 759 s each on 16 vCPUs (AMD EPYC, Intel Xeon).", "levels of the glass in our DFT code, once with HSE06 and twice with dielectric-dependent PBE0, 6 runs (91 atoms): 269 to 463 s each on 16 vCPUs (AMD EPYC, Intel Xeon).", "melt and quench of the film with PET-MAD, 16 runs (142 atoms): 1,518 to 3,290 s each on 4 vCPUs (AMD EPYC).", "relaxation of the sheet on the film with PET-MAD and D3, 16 runs (178 atoms): 499 to 739 s each on 4 vCPUs (AMD EPYC).", "r²SCAN+rVV10 relaxation of the stack in our DFT code, 16 runs (178 atoms): 115 to 653 s each on 16 vCPUs (AMD EPYC, Intel Xeon)."]}